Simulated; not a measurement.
{"formula": "Pt5Cu6Au", "space_group": "Cmmm", "property": "Mössbauer parameters", "of": {"nucleus": "197Au"}, "method": {"name": "r²SCAN", "program": "dft", "known_error": "Those of linear gold(I) were 11 to 38% too small, and those of square-planar gold(III) up to 1.9 mm/s off, most of all where the measured one is near zero."}, "notes": ["Spin–orbit coupling is left out, which can move the gradients at and beside Pt and Au. In our tests it moved some heavy elements' by next to nothing, and Bi's in Bi₂Se₃ by over half."], "structure": {"cell": {"a": 3.914, "b": 11.742, "c": 7.116}, "sites": [["Pt", "2a", 0, 0, 0], ["Pt", "4i", 0, 0.3339, 0], ["Pt", "4j", 0, 0.332, 0.5], ["Cu", "4l", 0, 0.5, 0.2475], ["Cu", "8n", 0, 0.1681, 0.2476], ["Au", "2d", 0, 0, 0.5]], "relaxed_in": "r²SCAN", "starting_structure": "a calculated one from the Alexandria database"}, "values": {"sites": {"Au": {"isomer_shift_mm_per_s": null, "quadrupole_splitting_mm_per_s": 1.27, "Vzz_1e21_V_per_m2": 11.9, "asymmetry": 0.18, "Vzz_axis": "along c"}}}, "ground_state": {"method": "r²SCAN", "program": "dft", "energy_above_hull_meV_per_atom": 19, "magnetic_order": "none"}, "notes_on_the_results": {"notes": ["The parameters are for atoms at rest. Velocities are for the γ ray of 77.3 keV. The splitting has the sign of eQVzz, for the ground level's tabulated quadrupole moment Q of +547 mb (Stone, IAEA, INDC(NDS)-0833, 2021).", "At Au the isomer shift comes out as +1.59 mm/s.", "By Löwdin's projections in the DFT code, Au's d orbitals hold 9.71 electrons, and dxy + dx²−y² − (dxz + dyz)/2 − dz² is −0.06, with z along the axis of Vzz. These counts move charge from anions to cations, so they compare only between sites with like neighbours, and to about 0.03 electron. A positive imbalance makes Vzz more positive, but uneven p orbitals, which aren't counted, often outweigh it.", "The isomer shift is against a source in Pt, from the density at the nucleus by a straight line that is fitted to the measured shifts of 12 sites. It misses those by nearly a fifth of their range, so the shift isn't given as a value."]}, "run_times": {"this_property": ["r²SCAN single point with electric field gradients (12 atoms, 1,152 k-points): 45 s on 4 vCPUs (Intel Xeon).", "r²SCAN single point with electric field gradients on a coarser k-mesh as a check (12 atoms, 540 k-points): 23 s on 4 vCPUs (Intel Xeon).", "r²SCAN single point (12 atoms, 540 k-points): 90 s on 4 vCPUs (Intel Xeon).", "Together these used 11 vCPU-minutes."]}}